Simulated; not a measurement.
{"formula": "LiNiGeO4", "space_group": "Imma", "property": "Bader charges", "method": {"name": "r²SCAN+U (U = 2.4 eV on Ni), with Bader's analysis of the density", "program": "our DFT code", "known_error": "In our tests on over 100 crystals, our DFT code's and VASP's mean charges of an element differed by 0.01 e in the median, and by about 0.3 e at most, in perchlorates, where our DFT code's match a calculation with all the electrons."}, "notes": ["Sites are numbered by element in the order of the structure's list, and are given only where an element's atoms differ by 0.05 e or more.", "A Bader charge is not an oxidation state: in a salt it's usually smaller, and in an alloy it also counts how the atoms share the space.", "Our own script averages the atoms' charges, and gives any maximum of the density on a bond between two like atoms of a non-metal or metalloid to those atoms.", "The remaining notes are on the crystal's structure and ground state.", "In our tests on oxides, the gap in r²SCAN with a U missed measured ones by 0.5 eV on average, and was about as often too wide as too narrow.", "r²SCAN+U can choose the wrong magnetic order, or give one to a crystal that really has none."], "structure": {"cell": {"a": 5.635, "b": 5.635, "c": 8.465}, "sites": [["Li", "4e", 0, 0.25, 0.6191], ["Ni", "4a", 0, 0, 0], ["Ge", "4c", 0.25, 0.25, 0.25], ["O", "8h", 0, 0.0261, 0.2487], ["O", "8i", 0.2237, 0.25, 0.0231]], "relaxed_in": "r²SCAN+U (U = 2.4 eV on Ni)", "starting_structure": "a calculated one, made by putting other elements into a structure from the Materials Project or the Crystallography Open Database and relaxing it with the learned potential PET-OMat"}, "values": {"mean_charges_e": {"Li": 0.9, "Ni": 1.45, "Ge": 2.5, "O": -1.21}, "charges_of_unlike_sites_e": {"O1": -1.3, "O2": -1.12}, "mean_basin_volumes_Å3": {"Li": 3.0, "Ni": 7.7, "Ge": 6.1, "O": 12.6}}, "ground_state": {"method": "r²SCAN+U", "program": "our DFT code", "energy_above_hull_meV_per_atom": 7, "magnetic_order": "ferromagnetic"}, "run_times": {"this_property": ["Our DFT code, r²SCAN+U single point with Bader charges (14 atoms, 320 k-points, spin-polarised): 25 s on 16 vCPUs (Intel Xeon)."]}}